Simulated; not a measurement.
{"formula": "Co2(PO4)Cl", "space_group": "C2/c", "property": "a calculation that gave no result", "of": {"calculation": "magnetocrystalline anisotropy", "settings": {"functional": "r2SCAN", "self-consistent": false}}, "method": {"name": "magnetocrystalline anisotropy, for the crystal as relaxed in r²SCAN+U (U = 2.3 eV on Co)", "program": "dft"}, "notes": ["The remaining notes are on the crystal's structure and ground state.", "In our tests on oxides, the gap in r²SCAN with a U missed measured ones by 0.5 eV on average, and was about as often too wide as too narrow.", "r²SCAN+U can choose the wrong magnetic order, or give one to a crystal that really has none."], "caution": "The crystal's structure or ground state is in some doubt; see the notes after the results.", "structure": {"cell": {"a": 13.573, "b": 9.146, "c": 9.243, "beta": 133.08}, "sites": [["Co", "4a", 0, 0, 0], ["Co", "4e", 0, 0.2719, 0.25], ["Co", "8f", 0.181, 0.2574, 0.1732], ["P", "8f", 0.2327, 0.0084, 0.4847], ["O", "8f", 0.1239, 0.096, 0.2861], ["O", "8f", 0.153, 0.0709, 0.0257], ["O", "8f", 0.1692, 0.381, 0.346], ["O", "8f", 0.1895, 0.4059, 0.032], ["Cl", "8f", 0.0737, 0.2646, 0.5765]], "relaxed_in": "r²SCAN+U (U = 2.3 eV on Co)", "starting_structure": "a measured one from the Crystallography Open Database"}, "ground_state": {"method": "r²SCAN+U", "program": "dft", "energy_above_hull_meV_per_atom": 0, "magnetic_order": "ferrimagnetic", "kind_of_order_is_decided_in_this_method": false}, "notes_on_the_results": {"notes": ["The anisotropy is not settled, since the spins' response to spin–orbit coupling comes out unstable. An unstable response may be the method's fault, or the calculated collinear order may be no minimum.", "The remaining notes are on the crystal's structure and ground state.", "The magnetic order is undecided, since the lowest states are too close to rank with confidence. Its opposed Co moments are equal, as in an antiferromagnet, and it counts as ferrimagnetic only because no symmetry relates their sites."]}, "run_times": {"this_calculation": ["r²SCAN single point with force-theorem magnetic anisotropy, stopped by an error, 3 runs (32 atoms, 3×3×3 k-mesh, spin-polarised): 1.7 to 4.1 min each on 16 vCPUs (AMD EPYC), summing to 8.1 min."]}}